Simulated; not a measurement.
{"formula": "Hf3Ni4Sb4", "space_group": "I-42m", "property": "orbital make-up of the electronic states", "method": {"name": "r²SCAN, with Löwdin's projections of the states", "program": "our DFT code", "known_error": "In our tests on 61 crystals, our DFT code and VASP agreed within 0.05 eV on a centre and 1 point on a share nine times in ten, but another choice of orbitals often changes a share by 10 to 60% of itself, and typically moves a centre by 0.1 eV, or by 0.3 for an early metal's d and 0.7 for a metal's p."}, "notes": ["Our DFT code projects the states on free atoms' orbitals, made orthogonal by Löwdin's method, and our own script averages over energy, so counts and shares are approximate.", "A shell's centre is the mean energy of the middle 80% of its filled states, over all its element's atoms, and its marks are the means around their 10% and 90% points. Its count includes its share of the bonds, so a formally empty shell has one too.", "Energies are from the valence-band top, and states are counted down to −12 eV, or −17 for Hf 5d, Sb 5s and Sb 5p. A shell may have gaps between its marks, so its centre is a mean and needn't be a level. Weight in a distant band can pull a mark far out, and the centre too.", "The shares of the highest filled and the lowest empty state are means over any states that are degenerate with them. Those within 0.3 eV can differ, since a flatter band nearby can outweigh that state.", "The rest of the states lies in shells that aren't named, such as most elements' outer s, or in no orbital, as between the atoms. Most metals' empty p shells aren't projected on, so their neighbours' counts and shares take in part of that weight.", "These states are calculated without spin–orbit coupling, which would split Hf 5d and Sb 5p."], "caution": "The crystal's structure or ground state is in some doubt; see the notes after the results.", "structure": {"cell": {"a": 6.04, "c": 11.932}, "sites": [["Hf", "2a", 0, 0, 0], ["Hf", "4d", 0, 0.5, 0.25], ["Ni", "8i", 0.2393, 0.2393, 0.1292], ["Sb", "4c", 0, 0.5, 0], ["Sb", "4e", 0, 0, 0.2627]], "relaxed_in": "r²SCAN", "starting_structure": "a calculated one from the Open Quantum Materials Database"}, "values": {"filled_shells": {"Hf 5d": {"electrons_per_atom": 3.2, "centre_eV": -2.51, "lower_mark_eV": -6.8, "upper_mark_eV": -0.4}, "Ni 3d": {"electrons_per_atom": 8.9, "centre_eV": -2.0, "lower_mark_eV": -3.3, "upper_mark_eV": -0.9}, "Sb 5s": {"electrons_per_atom": 1.5, "centre_eV": -9.83, "lower_mark_eV": -10.8, "upper_mark_eV": -6.4}, "Sb 5p": {"electrons_per_atom": 3.7, "centre_eV": -3.2, "lower_mark_eV": -5.3, "upper_mark_eV": -0.7}}, "shares_within_0.3_eV_of_the_valence_band_top_percent": {"Hf 5d": 43, "Ni 3d": 25, "Sb 5p": 25, "Sb 5s": 1, "the rest": 7}, "shares_within_0.3_eV_of_the_conduction_band_bottom_percent": {"Hf 5d": 40, "Ni 3d": 37, "Sb 5p": 17, "Sb 5s": 1, "the rest": 5}, "shares_of_the_highest_filled_state_percent": {"Hf 5d": 75, "Sb 5p": 11, "Ni 3d": 8, "the rest": 7}, "shares_of_the_lowest_empty_state_percent": {"Ni 3d": 43, "Hf 5d": 36, "Sb 5p": 16, "Sb 5s": 1, "the rest": 4}}, "ground_state": {"method": "r²SCAN", "program": "our DFT code", "energy_above_hull_meV_per_atom": 0, "magnetic_order": "none"}, "notes_on_the_results": {"notes": ["The remaining notes are on the crystal's structure and ground state.", "Without spin–orbit coupling, a narrow gap in r²SCAN of a compound of Sb, Te, Hg or Tl can be too wide as well as too narrow."]}, "run_times": {"this_property": ["Our DFT code, r²SCAN single point with density of states (11 atoms, 6×6×6 k-mesh, 11×11×11 k-mesh for the density of states): 44 s on 16 vCPUs (AMD EPYC)."]}}